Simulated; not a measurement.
{"formula": "Ba2InZrS5", "space_group": "Cmc2_1", "property": "magnetic moments under pressure", "method": {"name": "r²SCAN+rVV10, from cells of slightly less and more volume with the shape and atoms relaxed, at 0 K", "program": "dft", "known_error": "In our tests of r²SCAN on three strongly magnetic metals, the net moment's fall with pressure was within 12% of the measured one in two of them, but three times too small in YFe₂, and in 29 crystals whose d ln m/d ln V was 1 or more, another meta-GGA found no magnetic order in half, and typically differed by a factor of two in the rest."}, "notes": ["The remaining notes are on the crystal's structure and ground state.", "r²SCAN+rVV10 can give a metal moments that are too large, or that the real one lacks, and can choose the wrong order."], "structure": {"cell": {"a": 4.068, "b": 17.717, "c": 12.758}, "sites": [["Ba", "4a", 0, 0.1165, 0], ["Ba", "4a", 0, 0.1408, 0.3851], ["In", "4a", 0, 0.4532, 0.2435], ["Zr", "4a", 0, 0.2146, 0.6721], ["S", "4a", 0, 0.0549, 0.6334], ["S", "4a", 0, 0.2889, 0.0424], ["S", "4a", 0, 0.3145, 0.3112], ["S", "4a", 0, 0.3537, 0.6866], ["S", "4a", 0, 0.4926, 0.9157]], "relaxed_in": "r²SCAN+rVV10", "starting_structure": "a calculated one from the Alexandria database"}, "values": {"log_moment_slope_with_log_volume": 0.53, "hydrostatic_bulk_modulus_GPa": 45.9}, "ground_state": {"method": "r²SCAN+rVV10", "program": "dft", "energy_above_hull_meV_per_atom": 87, "magnetic_order": "antiferromagnetic"}, "notes_on_the_results": {"notes": ["With 2% less and more volume (steps of 0.02 in ln V), and the shape and atoms relaxed, in the same magnetic order, the pressure changes by +0.95 and −0.88 GPa, which is a bulk modulus of 45.9 GPa. Each 1% of volume changes a by 0.26%, b by 0.49% and c by 0.25%.", "The integral of the spin density's size, which is 0.08 μB per atom, changes by −0.90% when squeezed and by +1.22% when stretched, so d ln m/d ln V is 0.53."]}, "run_times": {"this_property": ["r²SCAN+rVV10 relaxation in a fixed cell, 7 runs (36 atoms, 100 k-points, spin-polarised): from 2.5 min (3 steps) to 5.6 min (6 steps) on 16 vCPUs, summing to 27 min."]}}